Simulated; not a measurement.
{"formula": "Sr5Bi2O2", "space_group": "P4/mmm", "property": "Seebeck coefficient against doping and temperature", "of": {"carriers": "electrons"}, "method": {"name": "Boltzmann equation at a constant relaxation time, on r²SCAN's bands with spin–orbit coupling and without rVV10", "program": "The DFT code and BoltzTraP2 26.3.1", "known_error": "In our tests on 18 doped crystals with gaps under 1 eV in r²SCAN, it missed 76 measured coefficients by 24 μV/K in the median, and nine in ten by under 100. Our checks add no k-points between the lines that a note describes, so a value can occasionally be off by several times what they show, above all where many bands cross near an edge, as in a supercell."}, "notes": ["Each mass is that of one parabolic band with as many electrons and the same conductivity or Seebeck coefficient. Those are of the electrons alone, and count the undoped crystal's own among them.", "The values without an axis are for grains of all orientations side by side.", "While one sign of carrier conducts, the coefficient depends on how the relaxation time changes with energy, and not on its length. The second set of values has scattering in proportion to the density of states, which in doped crystals missed measurements by more, nearly always falling short, and sometimes had the wrong sign.", "The highest power factor is sought among the dopings of 10¹⁷ to 10²¹ per cm³ that give the coefficient the carriers' own sign, and leave the Fermi level within 0.5 eV of the gap.", "Doping only moves the Fermi level in the static crystal's bands, which is crude at 10²¹ per cm³. Phonon drag and polarons are left out, and whether the crystal can be so doped or so heated isn't calculated.", "The remaining notes are on the crystal's structure and ground state.", "The ground state's two gaps alone don't show whether spin–orbit coupling has inverted the bands.", "Without spin–orbit coupling, the gap in r²SCAN+rVV10 of a compound of Pb, Bi or Po can be far wider than the real one, as it is in PbTe and Bi₂Te₃.", "With spin–orbit coupling a gap in r²SCAN+rVV10 is usually too narrow, unless the bands are inverted, so it needn't be nearer the real one than the gap without."], "caution": "Some of these results are doubtful; see the notes after them.", "values": {"net_doping_per_cm3": [1e+18, 1e+19, 1e+20, 1e+21], "seebeck_coefficient_microvolt_per_K": {"300 K": [-341, -161, -48, null], "600 K": [-419, -246, -93, null], "900 K": [-160, -289, -133, null]}, "seebeck_coefficient_with_scattering_by_density_of_states_microvolt_per_K": {"300 K": [-283, -110, -20, null], "600 K": [-351, -186, -46, null], "900 K": [-100, -222, -74, null]}, "seebeck_coefficient_by_axis_microvolt_per_K": {"a": {"300 K": [-343, -165, -56, null], "600 K": [-384, -257, -108, null], "900 K": [103, -281, -156, null]}, "c": {"300 K": [-340, -160, -45, null], "600 K": [-430, -243, -88, null], "900 K": [-350, -292, -124, null]}}, "conductivity_over_relaxation_time_1e18_per_ohm_m_s": {"300 K": [0.13, 1.2, 9.2, null], "600 K": [0.12, 1.1, 8.8, null], "900 K": [0.25, 0.99, 8.2, null]}, "conductivity_over_relaxation_time_by_axis_1e18_per_ohm_m_s": {"a": {"300 K": [0.043, 0.41, 3.5, null], "600 K": [0.042, 0.38, 3.5, null], "900 K": [0.16, 0.38, 3.4, null]}, "c": {"300 K": [0.3, 2.9, 21, null], "600 K": [0.26, 2.5, 19, null], "900 K": [0.44, 2.2, 18, null]}}, "undoped_seebeck_coefficient_microvolt_per_K": {"300 K": 31, "600 K": -3, "900 K": -14}, "undoped_seebeck_coefficient_with_scattering_by_density_of_states_microvolt_per_K": {"300 K": 264, "600 K": 92, "900 K": 18}, "undoped_seebeck_coefficient_by_axis_microvolt_per_K": {"a": {"300 K": 608, "600 K": 336, "900 K": 238}, "c": {"300 K": -769, "600 K": -424, "900 K": -294}}, "undoped_conductivity_over_relaxation_time_1e18_per_ohm_m_s": {"300 K": 0.00011, "600 K": 0.028, "900 K": 0.23}, "undoped_conductivity_over_relaxation_time_by_axis_1e18_per_ohm_m_s": {"a": {"300 K": 9.4e-05, "600 K": 0.023, "900 K": 0.18}, "c": {"300 K": 0.00014, "600 K": 0.037, "900 K": 0.33}}, "undoped_carriers_of_each_sign_per_cm3": {"300 K": 390000000000000.0, "600 K": 1.2e+17, "900 K": 1.2e+18}, "fermi_level_above_the_conduction_band_bottom_eV": {"300 K": [-0.03, 0.04, 0.21, null], "600 K": [-0.13, 0.0, 0.19, null], "900 K": [-0.21, -0.07, 0.17, null]}, "conductivity_mass_in_electron_masses": {"300 K": [0.22, 0.23, 0.31, null], "600 K": [0.25, 0.26, 0.32, null], "900 K": [0.29, 0.29, 0.34, null]}, "seebeck_mass_in_electron_masses": {"300 K": [0.3, 0.31, 0.35, null], "600 K": [0.32, 0.33, 0.36, null], "900 K": [0.34, 0.35, 0.37, null]}, "highest_power_factor_over_relaxation_time_1e10_W_per_m_K2_s": {"300 K": 3.2, "600 K": 8.4, "900 K": 15}, "doping_at_that_power_factor_per_cm3": {"300 K": 1e+19, "600 K": 4e+19, "900 K": 9e+19}, "seebeck_coefficient_at_that_power_factor_microvolt_per_K": {"300 K": -136, "600 K": -143, "900 K": -142}, "gap_of_these_bands_eV": 0.47}, "structure": {"cell": {"a": 5.063, "c": 10.015}, "sites": [["Sr", "1a", 0, 0, 0], ["Sr", "4i", 0, 0.5, 0.2794], ["Bi", "1c", 0.5, 0.5, 0], ["Bi", "1d", 0.5, 0.5, 0.5], ["O", "2g", 0, 0, 0.2404]], "relaxed_in": "r²SCAN+rVV10", "starting_structure": "a calculated one from the Alexandria database"}, "ground_state": {"method": "r²SCAN+rVV10", "program": "dft", "energy_above_hull_meV_per_atom": 61, "magnetic_order": "none"}, "notes_on_the_results": {"notes": ["The undoped crystal's own electrons and holes change the coefficient by 10 μV/K or more up to 10¹⁸ per cm³ at 600 K and up to 10¹⁹ at 900 K, and the second set's often at heavier doping and lower temperature too. Those values hang on the gap, and on giving electrons and holes the same relaxation time. r²SCAN usually makes a gap too narrow. HSE06 gives these bands a gap of 0.63 eV.", "The bands have a gap of 0.47 eV, against a gap of 0.98 eV without spin–orbit coupling.", "Within 0.3 eV of their bottom, the conduction bands have minima at Γ (one valley).", "The sums count the calculated bands' states within 1.2 eV of the band edges, with BoltzTraP2's limit on the Fermi function's argument (fd._FD_XMAX) set to 60. For the second set, our script finds the mean squared velocity at each energy in bins of 0.005 meV, on up to eight randomly shifted k-meshes.", "BoltzTraP2 interpolated the bands from 510 k-points that symmetry leaves distinct, and misses further points near the edges by about 1 meV. The crystal's lattice planes lie up to 10.0 Å apart, so each k-point near a band edge was put on a line of 16 across the zone, at right angles to those planes. As a check, the sums were repeated with lines of half as many, and with a Fourier series that is smoother from one line to the next, each time with other random shifts. That changes the given tables of Seebeck coefficients and conductivities by 3% or less, with a coefficient's size taken as at least 86 μV/K and at most 500.", "The undoped values hang on the gap, and the coefficient above all on the assumption that electrons and holes have the same relaxation time. At 600 and 900 K the two sets disagree even in its sign, so the bands alone don't settle it. At 300 K they hold only for a perfect crystal, since a real one's defects can outnumber so few carriers.", "A null Seebeck coefficient at one doping is where the Fermi level would lie over 0.5 eV beyond the gap, which wasn't calculated."]}, "run_times": {"this_property": ["r²SCAN single point, 2 runs (9 atoms): 6 s (75 k-points) and 7 s (144 k-points) on 4 vCPUs (AMD EPYC).", "r²SCAN single point with band energies, 2 runs (9 atoms, 100 k-points): 7 s (bands at 3 k-points) and 15 s (bands at 70 k-points) on 4 vCPUs (AMD EPYC).", "r²SCAN+SOC single point with band energies, 4 runs (9 atoms, 64 k-points): from 10 s (bands at 45 k-points) to 17 s (bands at 36 k-points) on 16 vCPUs (AMD EPYC), summing to 51 s.", "r²SCAN+SOC single point with band energies, 2 runs (9 atoms, 64 k-points): 36 s (bands at 206 k-points) and 45 s (bands at 205 k-points) on 16 vCPUs (Intel Xeon).", "BoltzTraP2, band interpolation and Boltzmann transport, 3 runs (9 atoms, 6 bands): from 10 s (326 irreducible k-points) to 16 s (510 irreducible k-points) on 4 vCPUs (AMD EPYC), summing to 41 s.", "BoltzTraP2, band interpolation and search for valleys (9 atoms, 6 bands, 105 irreducible k-points): 5 s on 4 vCPUs (AMD EPYC).", "Together these used 41 vCPU-minutes."]}}